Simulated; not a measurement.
{"formula": "BaCaNb4O12", "space_group": "P4/mmm", "property": "spin–orbit splittings at the band edges", "method": {"name": "r²SCAN with spin–orbit coupling", "program": "dft", "known_error": "In our tests on 11 semiconductors with no atom heavier than tellurium, r²SCAN's split-off energies were typically 5% under the measured ones (in Carrier and Wei, arXiv:cond-mat/0403409), while its gaps are usually too narrow, and its spin splittings have had only one test against measurement (Sakano et al., arXiv:1205.3005)."}, "notes": ["The bands, and so the gap, were made self-consistent with spin–orbit coupling, with no atom moved.", "The crystal has an inversion, which with time reversal keeps every level twofold, so no band's spins are split.", "The remaining notes are on the crystal's structure and ground state.", "The gap in r²SCAN is typically 20 to 30% too narrow, by our tests."], "caution": "Some of these results are doubtful; see the notes after them.", "values": {"r²SCAN_gap_without_the_coupling_eV": 1.9, "r²SCAN_gap_with_the_coupling_eV": 1.86, "valence_top_at": "Γ", "conduction_bottom_at": "Γ", "valence_spin_splitting_meV": 0, "valence_spin_splitting_coefficient_α_eV_Å": 0, "conduction_spin_splitting_meV": 0, "conduction_spin_splitting_coefficient_α_eV_Å": 0}, "structure": {"cell": {"a": 5.607, "c": 7.923}, "sites": [["Ba", "1a", 0, 0, 0], ["Ca", "1d", 0.5, 0.5, 0.5], ["Nb", "4i", 0, 0.5, 0.2533], ["O", "2e", 0, 0.5, 0.5], ["O", "2f", 0, 0.5, 0], ["O", "8r", 0.253, 0.253, 0.2574]], "relaxed_in": "r²SCAN", "starting_structure": "a calculated one from the Materials Project"}, "ground_state": {"method": "r²SCAN", "program": "dft", "energy_above_hull_meV_per_atom": 113, "magnetic_order": "none"}, "notes_on_the_results": {"notes": ["Without the coupling, the conduction edge at Γ has three levels within 5.8 meV. With it, the second pair of levels there lies 3.1 meV higher than the first, and the third 118 meV higher. The closest fit to one threefold level has a split-off energy of 117 meV, with the reverse of the coupling's sign in p orbitals. That doesn't count as a value, since without the coupling another level lies only 148 meV beyond them, and may be among those pairs.", "Without the coupling, the valence edge isn't a threefold level that lies clear of the other bands, so it gets no split-off energy.", "The remaining notes are on the crystal's structure and ground state.", "The crystal's relaxation began in space group Cmmm with 18 atoms in the primitive cell, and ended within 0.03 Å of the higher symmetry of space group P4/mmm."]}, "run_times": {"this_property": ["r²SCAN+SOC single point with band energies (18 atoms, 32 k-points, with a search for the band edges over many further k-points): 11 s on 16 vCPUs (AMD EPYC)."]}}